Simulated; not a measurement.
{"formula": "NiRh4Ir", "space_group": "Cmc2_1", "property": "plasma frequency and Fermi velocity", "method": {"name": "r²SCAN", "program": "The DFT code and BoltzTraP2 26.3.1", "known_error": "In our tests on 28 metals, its plasma frequencies missed the measured ones by 13% in the median and were mostly too high, most of all in the magnets Fe and FeSn, at 1.7 and 2.6 times the measured."}, "notes": ["BoltzTraP2 interpolated the bands from 4248 irreducible k-points. The sums over the Fermi surface are at 300 K, without spin–orbit coupling. The plasma frequency is Drude's, unscreened. All electrons are taken to have one mean free path λ, which isn't calculated. Correlations that make electrons heavier are left out.", "These are the figures of the magnetic order that is given, and can change much with that order.", "The remaining notes are on the crystal's structure and ground state.", "r²SCAN can give a metal moments that are too large, or that the real one lacks, and can choose the wrong order."], "caution": "The crystal's structure or ground state is in some doubt; see the notes after the results.", "structure": {"cell": {"a": 2.681, "b": 13.899, "c": 8.653}, "sites": [["Ni", "4a", 0, 0.1669, 0], ["Rh", "4a", 0, 0.0564, 0.2438], ["Rh", "4a", 0, 0.169, 0.4973], ["Rh", "4a", 0, 0.3864, 0.2524], ["Rh", "4a", 0, 0.4987, 0.4955], ["Ir", "4a", 0, 0.2777, 0.747]], "relaxed_in": "r²SCAN", "starting_structure": "a calculated one from the Alexandria database"}, "values": {"plasma_frequency_eV": 4.82, "rms_fermi_velocity_1e5_m_per_s": 3.08, "resistivity_times_mean_free_path_1e-16_ohm_m2": 7.34, "lowest_plasma_frequency_eV": 3.95, "highest_plasma_frequency_eV": 6.14, "resistivity_times_mean_free_path_along_best_axis_1e-16_ohm_m2": 4.82, "resistivity_times_mean_free_path_along_worst_axis_1e-16_ohm_m2": 10.5, "spin_polarisation_of_current_percent": -7}, "ground_state": {"method": "r²SCAN", "program": "dft", "energy_above_hull_meV_per_atom": 49, "magnetic_order": "ferromagnetic", "kind_of_order_is_decided_in_this_method": false}, "notes_on_the_results": {"notes": ["The plasma frequency is 6.14 eV along a, 4.06 along c and 3.95 along b, with a root mean square of 4.82.", "The resistivity times λ is 4.82 × 10⁻¹⁶ Ω m² along a, 9.41 along c and 10.5 along b, with a harmonic mean of 7.34.", "The mean plasma frequency is 3.30 eV for the majority spin and 3.52 eV for the minority spin, which add in squares. In these sums the two spins have 0.61 and 0.65 states per eV and atom, with root-mean-square velocities of 3.03 and 3.13 × 10⁵ m/s. With one relaxation time, the current's spin polarisation is 7%, in favour of the minority spin.", "The remaining notes are on the crystal's structure and ground state.", "The magnetic order is undecided, since the lowest states are too close to rank with confidence."]}, "run_times": {"this_property": ["r²SCAN single point with band energies, 27 runs (12 atoms, 540 k-points, spin-polarised): from 60 s (bands at 102 k-points) to 3.5 min (bands at 320 k-points) on 16 vCPUs (Intel Xeon), summing to 60 min.", "BoltzTraP2, band interpolation and Boltzmann transport, 4 runs (12 atoms, 43 bands): from 9 s (102 irreducible k-points) to 31 s (1,463 irreducible k-points) on 4 vCPUs (AMD EPYC), summing to 61 s.", "BoltzTraP2, band interpolation and Boltzmann transport (12 atoms, 43 bands, 4,248 irreducible k-points): 52 s on 32 vCPUs (AMD EPYC).", "Together these used 17 vCPU-hours."]}}